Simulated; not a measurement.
{"formula": "LaPd6In6", "space_group": "Immm", "property": "orbital make-up of the electronic states", "method": {"name": "r²SCAN, with Löwdin's projections of the states", "program": "our DFT code", "known_error": "In our tests on 61 crystals, our DFT code and VASP agreed within 0.05 eV on a centre and 1 point on a share nine times in ten, but another choice of orbitals often changes a share by 10 to 60% of itself, and typically moves a centre by 0.1 eV, or by 0.3 for an early metal's d and 0.7 for a metal's p."}, "notes": ["Our DFT code projects the states on free atoms' orbitals, made orthogonal by Löwdin's method, and our own script averages over energy, so counts and shares are approximate.", "A shell's centre is the mean energy of the middle 80% of its filled states, over all its element's atoms, and its marks are the means around their 10% and 90% points. Its count includes its share of the bonds, so a formally empty shell has one too.", "Energies are from the Fermi level, and states are counted down to −12 eV, or −17 for La 5d, In 5s and In 5p. A shell may have gaps between its marks, so its centre is a mean and needn't be a level. Weight in a distant band can pull a mark far out, and the centre too.", "Densities of states are of both spins, and are converged to about 5%, except beside narrow peaks and in dips. Those at the Fermi level are averaged over about 0.1 eV, so beside a steep edge they take in its tail.", "The rest of the states lies in shells that aren't named, such as most elements' outer s, or in no orbital, as between the atoms. Most metals' empty p shells aren't projected on, so their neighbours' counts and shares take in part of that weight.", "The d shell of La is wide enough to take in part of the neighbours' states, so its weight in the filled states and at the Fermi level can be too high.", "The f shell of La is empty in the free atom, so its count is mixed in from other states, and its weight in the filled states and at the Fermi level depends much on the projection.", "These states are calculated without spin–orbit coupling, which would split In 5p."], "values": {"filled_shells": {"La 5d": {"electrons_per_atom": 2.3, "centre_eV": -2.56, "lower_mark_eV": -6.4, "upper_mark_eV": -0.3}, "La 4f": {"electrons_per_atom": 0.2, "centre_eV": -1.83, "lower_mark_eV": -4.5, "upper_mark_eV": -0.2}, "Pd 4d": {"electrons_per_atom": 9.3, "centre_eV": -3.11, "lower_mark_eV": -4.7, "upper_mark_eV": -1.7}, "In 5s": {"electrons_per_atom": 1.1, "centre_eV": -5.67, "lower_mark_eV": -8.4, "upper_mark_eV": -1.6}, "In 5p": {"electrons_per_atom": 1.9, "centre_eV": -3.25, "lower_mark_eV": -7.0, "upper_mark_eV": -0.5}}, "states_at_the_fermi_level_per_eV_per_atom": 0.59, "mean_states_per_eV_per_atom_in_ranges_from_the_fermi_level": {"−1.5 to 0 eV": 0.46, "−0.3 to 0 eV": 0.42, "0 to 0.3 eV": 0.66, "0 to 1.5 eV": 0.42}, "shares_at_the_fermi_level_percent": {"In 5p": 42, "Pd 4d": 35, "La 5d": 11, "In 5s": 5, "La 4f": 1, "the rest": 5}, "states_at_the_fermi_level_per_eV_per_atom_of_its_element": {"La 5d": 0.88, "La 4f": 0.099, "Pd 4d": 0.45, "In 5s": 0.061, "In 5p": 0.55}}, "structure": {"cell": {"a": 5.614, "b": 9.189, "c": 9.773}, "sites": [["La", "2a", 0, 0, 0], ["Pd", "4h", 0, 0.2627, 0.5], ["Pd", "8k", 0.25, 0.25, 0.25], ["In", "4g", 0, 0.3411, 0], ["In", "4i", 0, 0, 0.344], ["In", "4j", 0.5, 0, 0.1832]], "relaxed_in": "r²SCAN", "starting_structure": "a calculated one from the Alexandria database"}, "ground_state": {"method": "r²SCAN", "program": "our DFT code", "energy_above_hull_meV_per_atom": 54, "magnetic_order": "none"}, "notes_on_the_results": {"notes": ["Within 1.5 eV of the Fermi level the density of states, per eV and atom and averaged over about 0.1 eV, is highest (0.68) at +0.10 eV. Within 1.5 eV of the Fermi level it is lowest (0.31) at +0.60 eV."]}, "run_times": {"this_property": ["Our DFT code, r²SCAN single point with density of states (13 atoms, 7×7×7 k-mesh, 14×14×14 k-mesh for the density of states): 64 s on 16 vCPUs (AMD EPYC)."]}}